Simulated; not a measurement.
{"formula": "SrV3O7", "space_group": "Pmmn", "property": "infrared spectrum", "method": {"name": "PBEsol+U (U = 2.4 eV on V), from the harmonic vibrations at Γ and the Born charges", "program": "dft", "known_error": "In our tests of r²SCAN on 200 measured infrared and Raman lines of 41 crystals, half of the frequencies were within 1.6% and nine in ten within 7%, soft ones worst, but no intensity was compared with a measurement; none of those tests was in PBEsol+U."}, "notes": ["By symmetry, the optical modes are 10Ag + 5B1g + 8B2g + 10B3g, seen in Raman spectra alone; 9B1u + 9B2u + 7B3u, seen in infrared spectra alone; and 5Au, seen in neither.", "The lines are at their harmonic, transverse frequencies. Stability away from Γ wasn't calculated. Only some are described one by one, mostly the strongest. Intensities are areas, averaged over directions and for a mole of the formula as it's written. A relative one has the largest as 100, and is null where symmetry forbids the line. Brackets give the direction of the field that is absorbed. Only the main shares of the kinetic energy are given. A line with no motion named may still stretch bonds.", "The remaining notes are on the crystal's structure and ground state.", "r²SCAN+U can choose the wrong magnetic order, or give one to a crystal that really has none.", "A U can give moments to a compound with one d electron that really has none, as it does the metal SrVO₃, and VO₂, whose ions really pair."], "values": {"infrared_active_lines": 25, "strongest_line_cm-1": 548, "its_intensity_km_per_mol": 2225, "total_intensity_km_per_mol": 7091, "highest_polar_longitudinal_frequency_cm-1": 1048, "lines": [{"frequency_cm-1": 77, "symmetry": "Au", "relative_intensity": null, "raman_active": false, "kinetic_energy": "O 62%, V 38%"}, {"frequency_cm-1": 382, "symmetry": "B2u (∥ b)", "relative_intensity": 9, "raman_active": false, "kinetic_energy": "O 52%, V 47%"}, {"frequency_cm-1": 459, "symmetry": "B2u (∥ b)", "relative_intensity": 14, "raman_active": false, "kinetic_energy": "O 53%, V 47%"}, {"frequency_cm-1": 484, "symmetry": "B1u (∥ c)", "relative_intensity": 9, "raman_active": false, "kinetic_energy": "O 77%, V 23%"}, {"frequency_cm-1": 548, "symmetry": "B3u (∥ a)", "relative_intensity": 100, "raman_active": false, "kinetic_energy": "O 69%, V 31%"}, {"frequency_cm-1": 556, "symmetry": "B2u (∥ b)", "relative_intensity": 73, "raman_active": false, "kinetic_energy": "O 57%, V 43%"}, {"frequency_cm-1": 938, "symmetry": "B1u (∥ c)", "relative_intensity": 10, "raman_active": false, "kinetic_energy": "O 75%, V 25%", "motion": "stretches V–O"}, {"frequency_cm-1": 954, "symmetry": "B2u (∥ b)", "relative_intensity": 10, "raman_active": false, "kinetic_energy": "O 76%, V 24%", "motion": "stretches V–O"}, {"frequency_cm-1": 973, "symmetry": "B1u (∥ c)", "relative_intensity": 66, "raman_active": false, "kinetic_energy": "O 75%, V 25%", "motion": "stretches V–O"}, {"frequency_cm-1": 1004, "symmetry": "Ag", "relative_intensity": null, "raman_active": true, "kinetic_energy": "O 74%, V 25%", "motion": "stretches V–O"}], "all_absorbing_lines_cm-1": [93, 97, 125, 149, 158, 188, 191, 203, 262, 274, 285, 309, 372, 382, 459, 484, 487, 548, 556, 649, 650, 708, 938, 954, 973], "their_relative_intensities": [4, 0, 0, 7, 2, 0, 0, 0, 0, 4, 1, 1, 0, 9, 14, 9, 0, 100, 73, 6, 0, 1, 10, 10, 66]}, "structure": {"origin_choice": 2, "cell": {"a": 5.271, "b": 10.495, "c": 5.4}, "sites": [["Sr", "2a", 0.25, 0.25, 0.1446], ["V", "2b", 0.25, 0.75, 0.4094], ["V", "4e", 0.25, 0.0167, 0.622], ["O", "2b", 0.25, 0.75, 0.1084], ["O", "4e", 0.25, 0.049, 0.9143], ["O", "8g", 0.0132, 0.6205, 0.5385]], "relaxed_in": "r²SCAN+U (U = 1 eV on V)", "starting_structure": "a measured one from the Crystallography Open Database"}, "ground_state": {"method": "r²SCAN+U", "program": "dft", "energy_above_hull_meV_per_atom": 10, "magnetic_order": "antiferromagnetic"}, "notes_on_the_results": {"notes": ["Perturbation theory here doesn't take r²SCAN+U with spin, so the crystal was relaxed again in PBEsol+U, with a U of 2.4 eV on V. These results are for that crystal, and the structure that is given is the one from which it began. The new cell is 0.4% smaller, and its gap on the k-mesh is 2.16 eV.", "The Born charges, as means over directions and each element's atoms, are 2.79 for Sr, 3.18 for V and −1.76 for O."]}, "run_times": {"this_property": ["PBEsol+U single point, 4 runs (22 atoms, spin-polarised): from 18 s (18 k-points, light settings) to 50 s (36 k-points) on 4 vCPUs, summing to 1.8 min.", "PBEsol+U single point (22 atoms, 144 k-points, spin-polarised): 44 s on 16 vCPUs (AMD EPYC).", "PBEsol+U search for the lowest filling of the orbitals, 2 runs (22 atoms, 8 k-points, spin-polarised, light settings): 10 to 13 s each on 4 vCPUs (Intel Xeon).", "PBEsol+U relaxation (22 atoms, 36 k-points, spin-polarised, 9 steps): 2.2 min on 16 vCPUs (AMD EPYC).", "PBEsol+U single point with band energies, 3 runs (22 atoms, 144 k-points, spin-polarised): from 27 s (bands at 7 k-points) to 78 s (bands at 25 k-points) on 16 vCPUs, summing to 3.0 min.", "PBEsol+U DFPT Γ-point phonons, permittivity and Born charges with their ground state (22 atoms, 48 k-points, 192-point k-mesh for the field's response in a reduced basis, spin-polarised): 22 min on 16 vCPUs (AMD EPYC).", "Together these used 7.5 vCPU-hours."]}}